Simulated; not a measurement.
{"formula": "KCu2VSe4", "space_group": "Ama2", "property": "effective masses", "method": {"name": "r²SCAN without spin–orbit coupling or phonons, as the bare bands' conductivity masses, averaged over each edge's carriers at 300 K", "program": "The DFT code and BoltzTraP2 26.3.1"}, "notes": ["A carrier's mass is the harmonic mean over directions.", "The distance to the next band is the least at one k-point, among the states within 0.1 eV of the edge.", "Coordinates of k are in the reciprocal axes of the conventional cell.", "The remaining notes are on the crystal's structure and ground state.", "r²SCAN puts Cu's and Ag's filled d levels too high, so such a compound's gap is typically 0.6 to 1.1 eV too narrow, and can close."], "caution": "Some of these results are doubtful; see the notes after them.", "values": {"electron_mass_mₑ": 4.0, "electron_masses_by_direction_mₑ": {"along c": 2.2, "along b": 5.5, "along a": 9.4}, "electron_density_of_states_mass_mₑ": 5.3, "effective_density_of_conduction_states_at_300_K_per_cm3": 3.1e+20, "conduction_bottom_at": "Γ", "distance_to_the_next_conduction_band_eV": 0.0, "hole_mass_mₑ": 1.2, "hole_masses_by_direction_mₑ": {"along a": 0.87, "along c": 1.1, "along b": 1.9}, "hole_density_of_states_mass_mₑ": 1.7, "effective_density_of_valence_states_at_300_K_per_cm3": 5.7e+19, "valence_top_at": "zone-boundary point k = (0, 0.5, 0.5)", "distance_to_the_next_valence_band_eV": 0.03}, "structure": {"cell": {"a": 7.625, "b": 18.706, "c": 5.566}, "sites": [["K", "4b", 0.25, 0.1846, 0], ["Cu", "4a", 0, 0, 0.2528], ["Cu", "4b", 0.25, 0.3921, 0.2358], ["V", "4b", 0.25, 0.3921, 0.7364], ["Se", "4b", 0.25, 0.2918, 0.5017], ["Se", "4b", 0.25, 0.4951, 0.4926], ["Se", "8c", -0.0007, 0.1092, 0.4746]], "relaxed_in": "r²SCAN", "starting_structure": "a measured one from the Crystallography Open Database"}, "ground_state": {"method": "r²SCAN", "program": "dft", "energy_above_hull_meV_per_atom": 0, "magnetic_order": "none"}, "notes_on_the_results": {"notes": ["The gap of these bands, 1.00 eV, is well under HSE06's with spin–orbit coupling, 1.75, so their edges may be other states than the real ones, or have other shapes."], "on_the_method": {"known_error": "We have no test on bands as narrow as its electrons', whose masses depend strongly on the functional, and whose real carriers often hop as small polarons."}}, "run_times": {"this_property": ["r²SCAN single point with band energies, 5 runs (16 atoms, 24 k-points): from 19 s (bands at 34 k-points) to 82 s (bands at 320 k-points) on 16 vCPUs (AMD EPYC), summing to 5.0 min.", "r²SCAN single point with band energies (16 atoms, 24 k-points, bands at 7 k-points): 25 s on 4 vCPUs (AMD EPYC).", "BoltzTraP2, band interpolation and Boltzmann transport (16 atoms, 10 bands, 464 irreducible k-points): 15 s on 4 vCPUs (AMD EPYC).", "Together these used 82 vCPU-minutes."]}}